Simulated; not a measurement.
{"formula": "Mn(BH4)2", "space_group": "I4_1/acd", "property": "relaxed structure and formation energy", "method": {"name": "r²SCAN", "program": "dft", "known_error": "On compounds other than oxides and halides in our tests, it missed measured formation enthalpies by 0.06 eV per atom and volumes by 1.6% on average. Its competing phases and elements may have used any of our builds. Put on one zero, their energies agreed within 0.13 meV per atom in nine of ten, but about one magnetic run in fifty ended in another state."}, "notes": ["The hull is built from a list of measured and predicted phases of these elements, in the same method. Most of those were relaxed by a learned potential and then loosely by DFT, which in a few left the potential's cell as it was.", "In our tests the cohesive energies of 22 transition metals missed by 0.4 eV per atom on average, and a compound carries its elements' errors in proportion.", "The formation energy leaves out zero-point energy, which matters with so much hydrogen.", "A label such as H1 counts that element's sites, in the structure's order.", "Through its 8 H, Mn shares edges with 4 B. Through its 4 H, B shares edges with 2 Mn.", "r²SCAN can choose the wrong magnetic order, or give one to a crystal that really has none."], "caution": "Some of these results are doubtful; see the notes after them.", "values": {"formation_energy_eV_per_atom": -0.121, "energy_above_hull_meV_per_atom": 0, "cohesive_energy_eV_per_atom": 3.24, "band_gap_eV": 3.5, "gap_is_direct": true, "least_direct_gap_eV": 3.5, "density_g_per_cm3": 1.59, "volume_Å3_per_atom": 8.02, "magnetic_order": "antiferromagnetic", "kind_of_order_is_decided_in_this_method": true, "net_moment_μB_per_formula_unit": 0.0, "dimensions_of_bonding": 3, "is_polar": false, "nearest_neighbours_Å": {"B–H": 1.22, "Mn–H": 2.01}, "neighbours": {"Mn": "8 H (4 at 2.01 and 4 at 2.09 Å)", "B": "4 H (2 at 1.22 and 2 at 1.23 Å)", "H1": "1 B at 1.23 Å and 1 Mn at 2.01 Å", "H2": "1 B at 1.22 Å and 1 Mn at 2.09 Å"}, "lowest_mixture_of_other_formulas": [{"formula": "H2", "share_of_atoms": 0.628}, {"formula": "MnB12H12", "space_group": "C2/c", "share_of_atoms": 0.207, "formation_energy_eV_per_atom": -0.204, "structure_is_by_analogy": true}, {"formula": "MnB", "space_group": "Pnma", "share_of_atoms": 0.165, "formation_energy_eV_per_atom": -0.468, "structure_is_from": "the Materials Project"}], "energy_above_that_mixture_meV_per_atom": -1}, "measured": ["Measured: volume 8.51 Å³/atom (295 K, diffraction)."], "structure": {"origin_choice": 2, "cell": {"a": 7.661, "c": 12.021}, "sites": [["Mn", "8a", 0, 0.25, 0.375], ["B", "16e", 0.0209, 0, 0.25], ["H", "32g", 0.0748, 0.0073, 0.8317], ["H", "32g", 0.1149, 0.1275, 0.2376]], "relaxed_in": "r²SCAN", "before_relaxation": {"source": "a calculated one from the Materials Project", "space_group": "Fddd", "origin_choice": 2, "cell": {"a": 9.845, "b": 10.054, "c": 13.365}, "sites": [["Mn", "16g", 0.125, 0.125, 0.3449], ["B", "32h", 0.0432, 0.2778, 0.4748], ["H", "32h", 0.0008, 0.3566, 0.2829], ["H", "32h", 0.0316, 0.2943, 0.0759], ["H", "32h", 0.0458, 0.0116, 0.6882], ["H", "32h", 0.0889, 0.2807, 0.8055]]}}, "notes_on_the_results": {"notes": ["DFT reaches this structure both by itself and after a learned potential has taken the relaxation's first steps. No distortion of lower symmetry was looked for, except any that an order of spins or orbitals brings, so the crystal may be unstable against one.", "The crystal's relaxation began in space group Fddd with 44 atoms in the primitive cell, and ended within 0.03 Å of the higher symmetry of space group I4_1/acd.", "The formation energy is relative to antiferromagnetic δ-Mn (lower in r²SCAN than its usual form), α-rhombohedral B and H₂ molecules.", "Another structure of this formula, a measured one (COD 4002642) in space group I4_1/acd too, lies 3 meV per atom above the crystal, which counts as a tie, and has nearly the same volume.", "The band gap is direct, at Γ.", "Without a U, the gap in r²SCAN of a compound with moments on an open d shell can be several times too narrow."]}, "run_times": {"relaxation_and_ground_state": ["The learned potential PET-OMat, first guess at the structure, which DFT may not use (44 atoms): 20 s on 4 vCPUs (AMD EPYC).", "r²SCAN single point, 17 runs (spin-polarised): from 6 s (44 atoms, 3×3×3 k-mesh) to 22 s (88 atoms, 64 k-points, light settings) on 16 vCPUs, summing to 2.9 min.", "r²SCAN relaxation, 11 runs (44 atoms, spin-polarised): from 8 s (3×3×3 k-mesh, 2 steps) to 32 s (5×5×5 k-mesh, 2 steps) on 16 vCPUs (AMD EPYC), summing to 2.8 min.", "r²SCAN single point with band energies, 2 runs (44 atoms, 5×5×5 k-mesh, spin-polarised): 14 s (bands at 5 k-points) and 23 s (bands at 64 k-points) on 16 vCPUs (AMD EPYC).", "Together these used 1.7 vCPU-hours."]}}